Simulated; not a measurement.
{"formula": "Lu2Co2Pb", "space_group": "Cmmm", "property": "electric field gradients and quadrupole couplings", "method": {"name": "r²SCAN", "program": "dft", "known_error": "In our tests on 74 crystals, none a known magnet or with a U, 83 quadrupole couplings lay typically 10% from the measured ones, but small ones can be far off, and in four salts with nearly degenerate d orbitals Fe's Mössbauer splittings were mostly 1.6 to 3 times too large."}, "notes": ["The gradients are for atoms at rest. Vzz is the tensor's principal value of largest size. A coupling is the size of eQVzz/h, for the isotope's tabulated quadrupole moment Q (Stone, IAEA, INDC(NDS)-0833, 2021).", "Spin–orbit coupling is left out, which can move the gradients at and beside Lu and Pb. In our tests it moved some heavy elements' by next to nothing, and Bi's in Bi₂Se₃ by over half.", "We haven't compared a gradient at Pb with measurement, so the known error doesn't cover it.", "The gradients are those of the magnetic state, whose order, uneven filling of the orbitals or slight distortion can give a site a gradient or an asymmetry that the structure's symmetry forbids. Where it makes a site's atoms differ, the largest is given. An NQR line leaves out the hyperfine field of that order, which would split it.", "The remaining notes are on the crystal's structure and ground state.", "r²SCAN puts the magnetic metals Cr, Fe and Co too low in energy beside many of their compounds, so one that has been made can seem unstable, most of all where that element is among its competing phases.", "r²SCAN can give a metal moments that are too large, or that the real one lacks, and can choose the wrong order."], "caution": "Some of these results are doubtful; see the notes after them.", "values": {"sites": {"Lu": {"Vzz_1e21_V_per_m2": -6.32, "asymmetry": 0.22, "isotope": "175Lu", "quadrupole_coupling_size_MHz": 533, "highest_NQR_line_MHz": 114}, "Co": {"Vzz_1e21_V_per_m2": -2.33, "asymmetry": 0.95, "Vzz_axis": "along b", "isotope": "59Co", "quadrupole_coupling_size_MHz": 23.6, "highest_NQR_line_MHz": 4.58}, "Pb": {"Vzz_1e21_V_per_m2": -32.4, "asymmetry": 0.06}}}, "structure": {"cell": {"a": 3.79, "b": 13.811, "c": 3.855}, "sites": [["Lu", "4i", 0, 0.1396, 0], ["Co", "4j", 0, 0.2919, 0.5], ["Pb", "2c", 0.5, 0, 0.5]], "relaxed_in": "r²SCAN", "starting_structure": "a calculated one, made by putting other elements into a structure from the Materials Project or the Crystallography Open Database and relaxing it with the learned potential PET-OMat"}, "ground_state": {"method": "r²SCAN", "program": "dft", "energy_above_hull_meV_per_atom": 24, "magnetic_order": "antiferromagnetic"}, "notes_on_the_results": {"notes": ["By Löwdin's projections, Co's d orbitals hold 7.82 electrons, and dxy + dx²−y² − (dxz + dyz)/2 − dz² is −0.04, with z along the axis of Vzz. These counts move charge from anions to cations, so they compare only between sites with like neighbours, and to about 0.03 electron. A positive imbalance makes Vzz more positive, but uneven p orbitals, which aren't counted, often outweigh it.", "At Lu and Pb, a coarser mesh of k-points may change the gradient by up to a quarter, or by 0.04 × 10²¹ V/m² where it is small.", "Where the asymmetry is near 1, Vzz's sign and axis say little."]}, "run_times": {"this_property": ["r²SCAN single point with electric field gradients, 2 runs (10 atoms, spin-polarised): 1.8 min (1,120 k-points) and 3.6 min (2,160 k-points) on 16 vCPUs (Intel Xeon).", "r²SCAN single point (10 atoms, 540 k-points, spin-polarised): 39 s on 16 vCPUs (Intel Xeon).", "Together these used 95 vCPU-minutes."]}}